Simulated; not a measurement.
{"formula": "Li2Ta2O3F6", "space_group": "P3_121", "property": "refractive index and optical absorption", "method": {"name": "r²SCAN by independent particles, moved to HSE06's gap, without excitons, local fields, phonons or spin–orbit coupling", "program": "dft", "known_error": "In our tests on 54 crystals with direct gaps over 1.2 eV, it missed the refractive index measured below the gap by 3% on average, while Abbe numbers were about a quarter too high, and absorption near the edge was often only half the measured."}, "notes": ["The onsets share the error of HSE06's gap. In our tests on 35 oxides of early transition metals to which it gave over 4 eV, HSE06's gap was always wider than the measured one, mostly an edge of absorption, by 1.0 eV on average.", "Coordinates of k are in the reciprocal axes of the conventional cell.", "The remaining notes are on the crystal's structure and ground state.", "In a wide-gap oxide of Ti, V, Nb, Ta, Mo or W, the gap in r²SCAN is typically 0 to 15% below the measured edge of absorption, by our tests.", "With spin–orbit coupling a gap in r²SCAN is usually too narrow, so it needn't be nearer the real one than the gap without."], "caution": "Some of these results are doubtful; see the notes after them.", "structure": {"cell": {"a": 5.61, "c": 20.904}, "sites": [["Li", "6c", 0.0057, 0.4541, 0.5238], ["Ta", "6c", 0.1168, 0.332, 0.3796], ["O", "3a", 0.9133, 0, "1/3"], ["O", "6c", 0.0728, 0.5745, 0.9921], ["F", "6c", 0.1234, 0.8338, 0.2362], ["F", "6c", 0.1682, 0.3574, 0.8833], ["F", "6c", 0.2872, 0.6371, 0.4436]], "relaxed_in": "r²SCAN", "starting_structure": "a calculated one from the Materials Project"}, "values": {"refractive_index_at_long_wavelengths": 1.62, "electronic_permittivity": 2.64, "refractive_index_at_589_nm": 1.65, "refractive_index_at_589_nm_by_polarisation": {"across c": 1.68, "along c": 1.6}, "birefringence_at_long_wavelengths": 0.064, "birefringence_at_589_nm": 0.076, "abbe_number": 33, "onset_of_direct_absorption_at_1_per_μm_eV": 5.51, "onset_above_band_gap_eV": 0.01, "onset_of_direct_absorption_at_10_per_μm_eV": 5.57, "direct_absorption_at_589_nm_per_μm": 0, "efficiency_of_an_ideal_solar_cell_0.5_μm_thick_by_direct_absorption_percent": 0.0}, "ground_state": {"method": "r²SCAN", "program": "dft", "energy_above_hull_meV_per_atom": 0, "magnetic_order": "none"}, "notes_on_the_results": {"notes": ["Every transition is moved up by 1.07 eV, which makes the least direct gap 5.51 eV, as in HSE06. That is also its band gap, to within 0.02 eV.", "The transition across r²SCAN's least direct gap, at a point near k = (0.03, 0, 0.08), is weak: its Kane energy 2|p|²/m is 0.94 eV, as a mean over polarisations (1.4 across c and 0.00 along c). Several states lie at each end, and the Kane energy is summed over those at one end. The first transition at that point whose mean Kane energy is 1 eV or more lies 0.07 eV higher. But absorption is strong just above that gap, so the transition across the least direct gap doesn't describe the edge.", "Some polarisation reaches 1 per μm at 5.51 eV, and at 6.81 eV all of them do, a spread of 1.30 eV. By axis, it is first reached at 5.51 eV across c and 6.81 eV along c.", "Up to 13 eV, the mean ε₂, smoothed by 0.1 eV, has 5 peaks, of which the lowest in energy and the most prominent are 4.1 at 5.8 eV, 3.3 at 7.4 eV, 3.3 at 8.4 eV and 3.2 at 12.6 eV.", "Spin–orbit coupling, which is left out, narrows the least direct gap by 0.13 eV, and may move the onsets by as much.", "The remaining notes are on the crystal's structure and ground state.", "The ground state's band edges weren't searched for again with spin–orbit coupling, so its gap with that may be too wide."]}, "run_times": {"this_property": ["HSE06 single point with band energies (39 atoms, 16 k-points, bands at 4 k-points): 92 s on 16 vCPUs (AMD EPYC).", "r²SCAN single point with independent-particle optics (39 atoms, 36 k-points, 288 bands, k·p interpolation between the k-points): 2.4 min on 4 vCPUs (AMD EPYC).", "r²SCAN single point with independent-particle optics (39 atoms, 36 k-points, 1 k-point for the optics, 98 empty bands): 65 s on 4 vCPUs (AMD EPYC).", "Together these used 38 vCPU-minutes."]}}